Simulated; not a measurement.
{"formula": "Ba2YAg3Bi4", "space_group": "P-4m2", "property": "optical response and colour of a metal", "method": {"name": "r²SCAN+rVV10", "program": "dft", "known_error": "In our tests on 21 metals, its reflectance near 633 nm missed the measured one by 4 percentage points in the median, but by 19 to 28 in copper, TiN and AuAl₂, and in an earlier test by 38 in VN."}, "notes": ["The spectrum is that of independent particles, without local fields or spin–orbit coupling. The free electrons' damping isn't calculated, but taken as 0.1 eV. The transitions between bands are smeared by 0.1 eV, and their lifetimes, which would smooth peaks and dips, are left out.", "A reflectance is a flat surface's at normal incidence, and the colour is that of its mirror reflection in daylight. They and ε are means over polarisations. The film is free-standing and has that mean ε, and the sunlight is AM1.5G. The sphere is far smaller than the wavelength, and a value for a range is a mean over photon energy.", "r²SCAN+rVV10 puts the filled d bands of Ag too high, so any transitions from them begin too low, in a true metal by some tenths of an eV.", "The lowest plasmon is taken as the first energy at which ε₁ rises through zero with an ε₂ under 2, or under 5 if that zero is sharp. The strongest peak of energy loss can lie far higher. Over 8 eV ε₁ often grazes zero, so the plasmon can be many eV wide, and another zero could have counted. Its energy hasn't been tested against measurement."], "values": {"unscreened_plasma_energy_of_free_electrons_eV": 3.44, "least_unscreened_plasma_energy_over_polarisations_eV": 1.14, "polarisation_of_plasmon_and_onset": "across c", "lowest_plasmon_eV": 10.82, "interband_onset_eV": null, "reflectance_percent": {"450 nm": 45, "550 nm": 38, "633 nm": 40, "650 nm": 40}, "permittivity_at_633_nm": {"ε1": 5.6, "ε2": 14}, "interband_ε2": {"0.5 eV": 35, "0.75 eV": 9.6, "1 eV": 8.0, "1.25 eV": 5.7, "1.5 eV": 8.0, "2 eV": 13, "3 eV": 14, "5 eV": 5.7}, "colour_CIELAB": {"L*": 69, "a*": 3, "b*": -6, "C*": 7}, "sunlight_absorbed_by_an_opaque_piece_percent": 53, "daylight_through_a_10_nm_film_percent": 35, "width_of_hyperbolic_range_eV": 0.45, "absorption_of_a_small_sphere_in_water_um2_per_um3": {"400 to 700 nm": 14, "700 to 1350 nm": 9.8}, "mean_interband_ε2_from_800_to_2500_nm": 10}, "structure": {"cell": {"a": 5.009, "c": 12.229}, "sites": [["Ba", "2g", 0, 0.5, 0.2763], ["Y", "1a", 0, 0, 0], ["Ag", "1b", 0.5, 0.5, 0], ["Ag", "2g", 0, 0.5, 0.6239], ["Bi", "1c", 0.5, 0.5, 0.5], ["Bi", "1d", 0, 0, 0.5], ["Bi", "2g", 0, 0.5, 0.8564]], "relaxed_in": "r²SCAN+rVV10", "starting_structure": "a calculated one from the Alexandria database"}, "ground_state": {"method": "r²SCAN+rVV10", "program": "dft", "energy_above_hull_meV_per_atom": 107, "magnetic_order": "none"}, "notes_on_the_results": {"notes": ["The free electrons' plasma energy is 3.44 eV (4.1 across c and 1.1 along c). The plasmon is given for light polarised across c, where the crystal conducts best. That polarisation's ε₁ first rises through zero at 1.42 eV, but with an ε₂ of 5.7 that is too damped to count as a plasmon. The lowest zero that is sharp, or has little loss, is the plasmon at 10.82 eV.", "Up to 8 eV, the mean ε₂ of the transitions between bands has a local peak of 15 at 2.7 eV. For light polarised across c, the ε₂ of the transitions between bands is already over 1 at 0.3 eV, the lowest energy that is looked at, so no onset is given. A clear window, in which it stays under 1 just above the plasmon, is looked for only where the plasmon lies under 5 eV.", "At 633 nm, by axis, ε is 4.6 + 8.9i across c and 7.5 + 24i along c. Depending on the polarisation, it reflects 34% across c and 53% along c, a contrast of 19 points.", "Between 0.5 and 5 eV, a small sphere of it in water absorbs with its most prominent peak at 1.33 eV, where its cross-section for each volume is 17 μm² per μm³ and ε is −2.9 + 5.7i for the polarisation that absorbs most. By 5 eV that cross-section has risen further, to 89. The sphere's plasmon needs ε₁ near −3.5 and a small ε₂.", "From 0.76 eV to 1.21 eV the crystal is hyperbolic: ε₁ is negative for one polarisation and positive for another, and in both larger in size than ε₂. The loss matters least at 0.95 eV, where ε is −17 + 11i across c and 12 + 7.8i along c. Its lower end is set by the positive ε₁, and just beyond it ε is 9.3 + 9.3i along c. Its upper end is set by the negative ε₁, and just beyond it ε is −6.5 + 6.6i across c."]}, "run_times": {"this_property": ["r²SCAN+rVV10 single point with independent-particle optics (10 atoms, 196 k-points, 98-point k-mesh for the optics, 173 bands, k·p interpolation between the k-points): 91 s on 4 vCPUs (AMD EPYC)."]}}